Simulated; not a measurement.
{"formula": "Ba2MnTaO6", "space_group": "I4/mmm", "property": "quasiparticle band gap", "method": {"name": "G₀W₀ from r²SCAN, without phonons or spin–orbit coupling, but for the values that name the coupling", "program": "VASP 6.6.1", "known_error": "In our tests on 16 magnetic insulators of 3d metals, G₀W₀ from r²SCAN missed the measured gap, mostly an optical one, by 0.35 eV on average and by 1.1 at worst, and was usually too narrow."}, "notes": ["The d orbitals of Mn are filled as in the ground state, but neither r²SCAN nor G₀W₀ has a U.", "Whether the gap is direct is judged in the zone of the magnetic cell, which is twice as large as the crystal's primitive cell and folds its bands.", "VASP gives the quasiparticle levels, in the ground state's magnetic order, and our own scripts extrapolate them in k-points and basis and interpolate them between k-points.", "The remaining notes are on the crystal's structure and ground state.", "r²SCAN+U can choose the wrong magnetic order, or give one to a crystal that really has none."], "caution": "The crystal's structure or ground state is in some doubt; see the notes after the results.", "values": {"band_gap_eV": 2.24, "gap_type": "indirect", "least_direct_gap_eV": 2.5, "numerical_error_eV": 0.19, "band_gap_with_spin_orbit_eV": 2.23, "band_gap_in_r²SCAN_eV": 0.77, "quasiparticle_weight_at_valence_top": 0.75, "quasiparticle_weight_at_conduction_bottom": 0.7}, "structure": {"cell": {"a": 5.592, "c": 8.615}, "sites": [["Ba", "4d", 0, 0.5, 0.25], ["Mn", "2a", 0, 0, 0], ["Ta", "2b", 0, 0, 0.5], ["O", "4e", 0, 0, 0.2712], ["O", "8h", 0.2462, 0.2462, 0]], "relaxed_in": "r²SCAN+U (U = 1.7 eV on Mn)", "starting_structure": "a calculated one from the Materials Project"}, "ground_state": {"method": "r²SCAN+U", "program": "our DFT code", "energy_above_hull_meV_per_atom": 2, "band_gap_eV": 1.03, "band_gap_with_spin_orbit_eV": 1.04, "magnetic_order": "antiferromagnetic"}, "notes_on_the_results": {"notes": ["By their charge within the atoms' spheres, the states at the top are 46% Mn d and 43% O p, and those at the bottom 68% Mn d and 12% O p. In these runs r²SCAN's own gap is 0.77 eV. The electrons' permittivity ε∞, in the RPA on r²SCAN's orbitals, is 5.1 on the finest mesh. The quasiparticles' weights Z are 0.75 at the top and 0.70 at the bottom.", "Convergence: meshes of 2, 8 and 16 k-points, with the screening and the empty bands cut off at 100 eV, put the two edge states 2.29 eV apart. Extrapolating the mesh changes that by +0.01 eV, and extrapolating the basis by −0.07 eV. These steps are numerical, and only their sum is G₀W₀'s gap. The basis's effect was found on a coarse mesh, in the chemical cell with parallel spins, with cutoffs of up to 400 eV, and carried to these states by a fit on their orbitals. The gap's numerical error is about ±0.19 eV, mostly from the basis.", "With spin–orbit coupling and the spins along c, the gap is 2.23 eV. The shifts are those of like states in self-consistent r²SCAN+U, at the edges' k-points and others near them in energy. That run has a U of 4 eV, starts from the collinear filling of the d orbitals, and tries no other.", "The remaining notes are on the crystal's structure and ground state.", "In rougher runs, whose k-points may differ, another magnetic order lies only 1.7 meV per Mn above the one that is given, and has a gap in r²SCAN+U that is about 0.8 eV wider."]}, "run_times": {"this_property": ["Our DFT code, r²SCAN+U single point with band energies (20 atoms, 216 k-points, bands at 3 k-points, spin-polarised): 12 s on 16 vCPUs (AMD EPYC)."]}}